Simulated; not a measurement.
{"formula": "Ra2In2O5", "space_group": "Ima2", "property": "point defect", "of": {"defect": "interstitial H"}, "method": {"name": "r²SCAN supercell at one k-point, searched from several starting structures in PBEsol, corrected for its size, and set against HSE06's band edges", "program": "VASP 6.6.1, with our DFT code for the band edges and the permittivity, and pydefect 0.10.1 for the correction", "known_error": "Hydrogen's levels were 0.07 eV from measured ones on average in eight semiconductors; formation energies were 0.5 eV off for Schottky and Frenkel pairs, nearly all in halides, and a like calculation of neutral oxygen vacancies was 0.8 eV off."}, "notes": ["Charges from +1 to −1 were calculated, in a supercell of 72 atoms whose images lie 9.5 Å apart. There, at one mean-value k-point, away from Γ, VASP relaxed eleven defect structures with PBEsol, and then, with r²SCAN, the best at each charge that the defect held. A relaxation stops, often at its first step in the second functional, once it is predicted to gain under 4 meV more in the first or 8 meV in the second, and that gain is counted. One that runs out of steps may have up to 50 meV left. The size correction (after Kumagai and Oba) uses a static permittivity of 13.5 to 16.4 by axis.", "Only its likeliest places were calculated, so a lower one may have been missed. Only the nearest neighbours are listed, so longer bonds may be left out.", "The remaining notes are on the crystal's structure and ground state.", "Nearly all the compounds of Ra from which the hull is built are copies of like elements' compounds, so a missing competing phase is likelier than usual.", "The gap of an oxide of Zn, Cd, In or tetravalent Sn in r²SCAN is often half the real one."], "structure": {"cell": {"a": 16.945, "b": 6.203, "c": 6.092}, "sites": [["Ra", "8c", 0.1112, 0.0101, 0], ["In", "4a", 0, 0, 0.4961], ["In", "4b", 0.25, 0.5599, 0.0163], ["O", "4b", 0.25, 0.6521, 0.3433], ["O", "8c", 0.0064, 0.7459, 0.2497], ["O", "8c", 0.1366, 0.0491, 0.4784]], "relaxed_in": "r²SCAN", "starting_structure": "a guess, made by putting other elements into another crystal's structure, with its cell estimated from like compounds, by learned potentials and a fit to DFT's volumes"}, "values": {"host_band_gap_eV": 1.89, "stable_charges": [1, 0], "transition_levels": [{"charges": "+1/0", "above_valence_band_eV": 1.87, "below_conduction_band_eV": 0.01, "kind": "shallow donor"}], "formation_energy_with_fermi_level_at_valence_band_top_eV": {"+1": -1.11, "0": 0.76, "-1": 2.93}, "formation_energy_with_fermi_level_in_mid_gap_eV": -0.17, "growth_for_these_energies": {"favours_the_defect": "most", "chemical_potentials_from_elements_at_0_K_eV": {"H": -0.71}, "in_equilibrium_with": ["H₂ gas at 1000 K and 1 bar"]}}, "ground_state": {"method": "r²SCAN", "program": "our DFT code", "energy_above_hull_meV_per_atom": 10, "magnetic_order": "none"}, "notes_on_the_results": {"notes": ["Aligned by the mean electrostatic potential, HSE06's valence-band top lies 0.56 eV below r²SCAN's, and its conduction-band bottom 0.17 eV above r²SCAN's, whose gap is 1.15 eV with the supercell's settings. These values leave out spin–orbit coupling, which hardly changes the ground state's gap. Unless it is said below, a deep level stays put while those edges move, so its depth changes by that edge's shift.", "The level (+1/0) is shallow: no deeper state of its electron was found by a search that began in PBEsol, and a hydrogen-like model with a calculated band mass of 0.23 free-electron masses binds it by roughly 0.015 eV. No negative state was found to be stable in the gap (though the crossing (+1/−1) lies only 0.13 eV inside the conduction band).", "At a charge of +1, it has 1 O at 0.97 Å.", "At a charge of −1 it or the atoms near it can rearrange, but the best such structure that was found misses being stable by 0.27 eV where it comes nearest: it has 1 In at 1.98 Å.", "H₂ is taken as no richer than at 1000 K and 1 bar, and all else is at 0 K. Steam and hydrogen's other gaseous compounds are counted only as solids at 0 K, so in a crystal that hydrogen reduces easily the true formation energy is higher. With the Fermi level less than 1.11 eV above the valence-band top its energy is below zero, so it would form until it had pushed the Fermi level back."]}, "run_times": {"this_property": ["Our DFT code, r²SCAN single point (18 atoms, 32 k-points): 44 s on 4 vCPUs (Intel Xeon).", "Our DFT code, HSE06 single point with band energies (18 atoms, 32 k-points, bands at 1 k-point): 2.8 min on 32 vCPUs (Intel Xeon).", "Our DFT code, r²SCAN single point with band energies (18 atoms, 64 k-points, bands at 4 k-points): 84 s on 4 vCPUs (Intel Xeon).", "Our DFT code, r²SCAN DFPT Γ-point phonons, permittivity and Born charges with their ground state (18 atoms, 75 k-points, 192-point k-mesh for the field's response in a reduced basis): 44 min on 16 vCPUs (Intel Xeon).", "pydefect, finite-size charge corrections, 11 runs: 2 to 3 s each on 4 vCPUs (AMD EPYC), summing to 32 s.", "Its runs, timed or not, include those on the perfect crystal, and any on an element, but not those behind its hull of competing phases."]}}